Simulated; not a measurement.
{"formula": "RbLiRuF6", "space_group": "P312", "property": "magnetic ordering temperature, exchange couplings and magnons", "method": {"name": "r²SCAN fit to collinear orders' energies, with a classical Monte Carlo", "program": "The DFT code and UppASD 6.0.2", "known_error": "On insulators in our tests, it came within a quarter of the measured ordering temperature for 8 of 17, and was mostly too high."}, "notes": ["These values belong to the calculated collinear order, which may well not be the real one, and another order would have others.", "The couplings are from the energies of collinear orders, with the relaxed crystal held. 16 runs were made, in cells of up to 36 atoms. The k-meshes have 36 to 75 points.", "The model leaves out anisotropy, which can hold a collinear order against a small gain.", "The Curie–Weiss temperature is much rougher than an ordering temperature, and can have the wrong sign where couplings compete.", "A coupling's neighbours are the number of such pairs that an atom of its first site has, on average.", "With the same couplings, quantum spins S would have mean-field and Curie–Weiss temperatures (S + 1)/S times as large as these classical ones.", "The remaining notes are on the crystal's structure and ground state.", "r²SCAN can choose the wrong magnetic order, or give one to a crystal that really has none."], "caution": "Some of these results are doubtful; see the notes after them.", "values": {"curie_temperature_K": null, "mean_field_temperature_K": null, "curie_weiss_temperature_K": 0.62, "model_keeps_the_order": false, "magnon_bandwidth_meV": null, "mean_spins_with_what_they_induce_μB": {"Ru": 2.0}, "chief_couplings": [{"pair": "Ru–Ru", "distance_Å": 5.26, "neighbours": 6, "J_meV": 0.03}, {"pair": "Ru–Ru", "distance_Å": 6.13, "neighbours": 2, "J_meV": 0.0}, {"pair": "Ru–Ru", "distance_Å": 8.08, "neighbours": 6, "J_meV": -0.01}, {"pair": "Ru–Ru", "distance_Å": 8.08, "neighbours": 6, "J_meV": 0.0}, {"pair": "Ru–Ru", "distance_Å": 9.12, "neighbours": 6, "J_meV": 0.0}]}, "structure": {"cell": {"a": 5.264, "c": 6.126}, "sites": [["Rb", "1a", 0, 0, 0], ["Li", "1d", "1/3", "2/3", 0.5], ["Ru", "1f", "2/3", "1/3", 0.5], ["F", "6l", 0.3761, 0.0145, 0.6737]], "relaxed_in": "r²SCAN", "starting_structure": "a calculated one from the Alexandria database"}, "ground_state": {"method": "r²SCAN", "program": "dft", "energy_above_hull_meV_per_atom": 28, "magnetic_order": "ferromagnetic", "kind_of_order_is_decided_in_this_method": false}, "notes_on_the_results": {"notes": ["They are fitted to E = −Σ J e·e over pairs of unit vectors, so a positive J favours parallel spins. There are 5 couplings, out to 9.1 Å, which take in those of longer bonds. The fit misses the energies by 0.00 meV per spin, where those energies span 0.16 meV per spin.", "All of one atom's couplings add up to: Ru +0.16 meV.", "Cooled in UppASD, the model ends in another collinear order, 0.04 meV per spin below this order. That gain is 33.8% of the cooled state's energy. In that state the Ru–Ru pairs at 6.13 Å that are parallel in this order have a mean cosine of −1.00, and the Ru–Ru pairs at 8.08 Å that are parallel in this order have a mean cosine of −1.00.", "In a classical Monte Carlo (UppASD) the cooled state orders at 0.70 K, against 0.93 K in mean field. Since that state isn't the collinear order that was calculated, neither of its temperatures is given as a value.", "The remaining notes are on the crystal's structure and ground state.", "The magnetic order is undecided, since the lowest states are too close to rank with confidence.", "Without a U, the gap in r²SCAN of a compound with moments on an open d shell can be several times too narrow.", "The ground state leaves out spin–orbit coupling, which is strong on Ru, and can change or remove the moments, and with them the order and any gap."]}, "run_times": {"this_property": ["r²SCAN single point, 14 runs (spin-polarised): from 19 s (18 atoms, 72 k-points) to 47 s (36 atoms, 45 k-points) on 16 vCPUs (Intel Xeon), summing to 7.7 min.", "r²SCAN single point, 2 runs (18 atoms, 75 k-points, spin-polarised): 32 to 40 s each on 4 vCPUs (Intel Xeon).", "UppASD, classical Heisenberg Monte Carlo temperature scan with the model's ground state (1 spin and 13 couplings per cell, supercells of some thousands of spins): 19 s on 16 vCPUs (Intel Xeon).", "Together these used 2.2 vCPU-hours."]}}